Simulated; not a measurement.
{"formula": "MnFeCl5", "space_group": "C2/c", "property": "magnetic ground state among collinear orders", "method": {"name": "r²SCAN+U+rVV10 (U = 1.7 eV on Mn and 2.5 eV on Fe)", "program": "dft", "known_error": "On oxides and halides with a U in our tests, it told rightly whether a magnet has a net moment or is an antiferromagnet in 158 of 184, missed measured ordered moments by 0.3 μB on average, and gave an order to 10 of 11 that really have none. Its competing phases and elements may have used any of our builds. Put on one zero, their energies agreed within 0.13 meV per atom in nine of ten, but about one magnetic run in fifty ended in another state."}, "notes": ["The moments are spins alone, and a site's is that within a sphere whose radius is about 0.4 of its atom's shortest bond.", "A label such as Cl2 counts that element's sites, in the structure's order.", "In our tests on five chlorides and bromides, the gap in r²SCAN with a U was up to 1.5 eV too narrow."], "caution": "Some of these results are doubtful; see the notes after them.", "values": {"magnetic_order": "ferrimagnetic", "kind_of_order_is_decided_in_this_method": true, "net_moment_μB_per_formula_unit": 0.0, "site_moments_μB": {"Mn": 4.38, "Fe": -3.86, "Cl2": -0.11, "Cl3": -0.12}, "list_of_orders": [{"order": "the ground state's order (spins opposed in all of the Fe–Mn pairs at 4.37 Å, all at 4.42 Å, none of the Mn–Mn pairs at 4.68 Å and none of the Fe–Fe pairs at 5.70 Å)", "energy_meV_per_magnetic_atom": -93}, {"order": "spins opposed in all of the Fe–Mn pairs at 4.37 Å, half at 4.42 Å, all of the Mn–Mn pairs at 4.68 Å and half of the Fe–Fe pairs at 5.70 Å", "energy_meV_per_magnetic_atom": -77}, {"order": "spins opposed in half of the Fe–Mn pairs at 4.37 Å, all at 4.42 Å, none of the Mn–Mn pairs at 4.68 Å and half of the Fe–Fe pairs at 5.70 Å", "energy_meV_per_magnetic_atom": -72}, {"order": "parallel spins", "energy_meV_per_magnetic_atom": 0}]}, "structure": {"cell": {"a": 9.672, "b": 9.164, "c": 9.34, "beta": 118.78}, "sites": [["Mn", "4a", 0, 0, 0], ["Fe", "4e", 0, 0.4039, 0.25], ["Cl", "4e", 0, 0.9253, 0.25], ["Cl", "8f", 0.0336, 0.273, 0.4632], ["Cl", "8f", 0.2047, 0.4472, 0.8407]], "relaxed_in": "r²SCAN+U+rVV10 (U = 1.7 eV on Mn and 2.5 eV on Fe)", "starting_structure": "a calculated one from the Alexandria database"}, "ground_state": {"method": "r²SCAN+U+rVV10", "program": "dft", "energy_above_hull_meV_per_atom": 70}, "notes_on_the_results": {"notes": ["By their coarse meshes of k-points, the list's energies can be several meV off.", "Spins are opposed in all of the Fe–Mn pairs at 4.33 Å and in all at 4.38 Å. The pairs that Cl bridges at over 140° are Mn–Cl–Mn at 4.67 Å (147°), all parallel.", "This is the lowest state found from 16 collinear starts. The list's distances and energies, per Mn or Fe atom, are from rougher runs with fewer k-points, on the structure relaxed from parallel spins. With the two compared states relaxed and with the full k-points, this state lies 103 meV per Mn or Fe atom below parallel spins. The list leaves out further states, from −57 up."]}}